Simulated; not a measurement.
{"formula": "Ba3Nb2VO9", "space_group": "P-3m1", "property": "band gap", "method": {"name": "HSE06, without phonons or spin–orbit coupling", "program": "dft", "known_error": "In our tests on seven magnetic oxides of Ti or V, HSE06's gap was 0.9 to 2.2 eV wider than the measured one."}, "notes": ["Whether the gap is direct is judged in the zone of the magnetic cell, which is twice as large as the crystal's primitive cell and folds its bands.", "HSE06 can hold up moments and open a false gap in a compound that is really a metal, as many with one d electron or a mixed valence are.", "The remaining notes are on the crystal's structure and ground state.", "r²SCAN+U can choose the wrong magnetic order, or give one to a crystal that really has none."], "caution": "The crystal's structure or ground state is in some doubt; see the notes after the results.", "structure": {"cell": {"a": 5.777, "c": 7.09}, "sites": [["Ba", "1a", 0, 0, 0], ["Ba", "2d", "1/3", "2/3", 0.3345], ["Nb", "2d", "1/3", "2/3", 0.8228], ["V", "1b", 0, 0, 0.5], ["O", "3e", 0.5, 0, 0], ["O", "6i", 0.171, 0.829, 0.6732]], "relaxed_in": "r²SCAN+U (U = 1 eV on V)", "starting_structure": "a calculated one from the Alexandria database"}, "values": {"band_gap_eV": 1.41, "gap_type": "indirect", "least_direct_gap_eV": 1.61, "sizes_of_the_largest_moments_within_atomic_spheres_μB": {"V": 2.05}}, "ground_state": {"method": "r²SCAN+U", "program": "dft", "energy_above_hull_meV_per_atom": 0, "band_gap_eV": 0.83, "magnetic_order": "antiferromagnetic"}, "notes_on_the_results": {"notes": ["The remaining notes are on the crystal's structure and ground state.", "A non-collinear magnetic order, of which none was calculated, is likely to be lower."]}, "run_times": {"this_property": ["HSE06 single point with band energies (30 atoms, 18 k-points, bands at 11 k-points, spin-polarised): 2.2 min on 16 vCPUs (AMD EPYC)."]}}